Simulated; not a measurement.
{"formula": "Na2Lu(CO3)2F", "space_group": "C2/c", "property": "spin–orbit splittings at the band edges", "method": {"name": "r²SCAN with spin–orbit coupling", "program": "dft", "known_error": "In our tests on 11 semiconductors with no atom heavier than tellurium, r²SCAN's split-off energies were typically 5% under the measured ones (in Carrier and Wei, arXiv:cond-mat/0403409), while its gaps are usually too narrow, and its spin splittings have had only one test against measurement (Sakano et al., arXiv:1205.3005)."}, "notes": ["The bands, and so the gap, were made self-consistent with spin–orbit coupling, with no atom moved.", "The crystal has an inversion, which with time reversal keeps every level twofold, so no band's spins are split.", "r²SCAN puts lutetium's filled 4f level too high, so it may form the valence top here or mix into it, where a real crystal's doesn't.", "Coordinates of k are in the reciprocal axes of the conventional cell.", "The remaining notes are on the crystal's structure and ground state.", "The gap in r²SCAN is typically 20 to 30% too narrow, by our tests."], "values": {"r²SCAN_gap_without_the_coupling_eV": 5.53, "r²SCAN_gap_with_the_coupling_eV": 5.52, "valence_top_at": "zone-boundary point k = (0.5, 0.5, −0.5)", "conduction_bottom_at": "near k = (0.06, 0.52, −0.02)", "valence_spin_splitting_meV": 0, "valence_spin_splitting_coefficient_α_eV_Å": 0, "conduction_spin_splitting_meV": 0, "conduction_spin_splitting_coefficient_α_eV_Å": 0}, "structure": {"cell": {"a": 17.279, "b": 6.033, "c": 11.196, "beta": 92.83}, "sites": [["Na", "8f", 0.1111, 0.0928, 0.3793], ["Na", "8f", 0.2557, 0.0938, 0.1367], ["Lu", "8f", 0.06, 0.3418, 0.6276], ["C", "8f", 0.0604, 0.2055, 0.1151], ["C", "8f", 0.2077, 0.4176, 0.5819], ["O", "8f", 0.0048, 0.3204, 0.0627], ["O", "8f", 0.075, 0.0096, 0.0824], ["O", "8f", 0.0993, 0.3035, 0.2], ["O", "8f", 0.1529, 0.419, 0.497], ["O", "8f", 0.1932, 0.304, 0.6766], ["O", "8f", 0.2309, 0.0274, 0.9282], ["F", "8f", 0.0586, 0.2523, 0.8185]], "relaxed_in": "r²SCAN", "starting_structure": "a measured one from the Crystallography Open Database"}, "ground_state": {"method": "r²SCAN", "program": "dft", "energy_above_hull_meV_per_atom": 16, "magnetic_order": "none"}, "notes_on_the_results": {"notes": ["Without the coupling, neither edge is a threefold level that lies clear of the other bands, so no split-off energy is given."]}, "run_times": {"this_property": ["r²SCAN+SOC single point with band energies (48 atoms, 16 k-points, with a search for the band edges over many further k-points): 45 s on 16 vCPUs (AMD EPYC)."]}}